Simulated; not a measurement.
{"formula": "SrMgSF2", "space_group": "P4mm", "property": "elastic stiffness", "method": {"name": "r²SCAN, from the stresses under strains of about 1% with the atoms relaxed, at 0 K", "program": "dft", "known_error": "In our tests of r²SCAN on semiconductors and insulators without moments, the bulk modulus was typically 6% from the measured one (167 crystals), and the shear modulus 4%, mostly too high (57)."}, "notes": ["The constants are the independent ones, in Voigt's notation, with x along a and y in the plane of a and b.", "The first three moduli are a polycrystal's, as Hill's means of Reuss's and Voigt's bounds, and they give the sound speeds and the Debye temperature. The hydrostatic bulk modulus is a single crystal's, in the limit of zero pressure. The minimum conductivity is Cahill's estimate of what vibrations alone would carry in the same solid fully disordered, at high temperature, and isn't the crystal's.", "An elastically stable crystal can still have unstable vibrations.", "The remaining notes are on the crystal's structure and ground state.", "The gap in r²SCAN is typically 20 to 30% too narrow, by our tests."], "caution": "Some of these results are doubtful; see the notes after them.", "structure": {"cell": {"a": 3.948, "c": 5.602}, "sites": [["Sr", "1a", 0, 0, 0], ["Mg", "1b", 0.5, 0.5, 0.4005], ["S", "1b", 0.5, 0.5, 0.8298], ["F", "2c", 0.5, 0, 0.3096]], "relaxed_in": "r²SCAN", "starting_structure": "a calculated one from the Alexandria database"}, "values": {"bulk_modulus_GPa": 64.9, "shear_modulus_GPa": 28.8, "young_modulus_GPa": 75.2, "poisson_ratio": 0.31, "elastically_stable": true, "elastic_constants_GPa": {"C11": 134, "C12": 46.3, "C13": 54.2, "C33": 59.6, "C44": 25.3, "C66": 58.4}, "density_g_per_cm3": 3.46, "hydrostatic_bulk_modulus_GPa": 58.9, "bulk_modulus_bounds_GPa": [58.9, 70.8], "shear_modulus_bounds_GPa": [24.2, 33.4], "universal_anisotropy_index": 2.1, "bulk_over_shear_modulus": 2.25, "young_moduli_along_x_y_z_GPa": [84.8, 84.8, 27.0], "linear_compressibilities_along_x_y_z_per_TPa": [1.11, 1.11, 14.8], "longitudinal_sound_speed_km_per_s": 5.46, "transverse_sound_speed_km_per_s": 2.88, "mean_sound_speed_km_per_s": 3.22, "debye_temperature_K": 370, "minimum_lattice_thermal_conductivity_W_per_m_K": 0.93}, "ground_state": {"method": "r²SCAN", "program": "dft", "energy_above_hull_meV_per_atom": 78, "magnetic_order": "none"}, "notes_on_the_results": {"notes": ["The crystal is so anisotropic that its polycrystal's shear modulus, and what follows from that, is only a rough guide."]}, "run_times": {"this_property": ["r²SCAN relaxation in a fixed cell for the elastic constants, 5 runs (5 atoms, 216 k-points): from 8 s (1 step) to 20 s (4 steps) on 4 vCPUs, summing to 83 s."]}}